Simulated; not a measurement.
{"material": "amorphous Si₈₁N₁₂O₇ at 2.475 g/cm³", "family": "covalent amorphous films", "design": {"base": "Si", "second": "O", "second_percent": 7, "third": "N", "third_percent": 12, "fourth": null, "fourth_percent": 0, "packing": 101}, "nominal_atomic_percent": {"N": 12.0, "O": 7.0, "Si": 81.0}, "method": "One cell of this glass, which learned potentials quenched from the melt and DFT then relaxed. One cell's values scatter about the glass's. Springs hindered gas molecules from forming while it was hot, and where there is Si they also hinder any O from bonding to C or H. The density is an input. So fast a quench leaves far more dangling bonds than a real film has, and the composition may really crystallise or unmix. VASP then calculated the cells in r²SCAN+rVV10 at one k-point, without spin. A cell counts as relaxed if no force is over 0.15 eV/Å. A learned potential proposes how the ions follow a strain or a field, and directions in which it slides are pinned. That can leave one cell's modulus a fifth too high. The moduli are Voigt's averages, an upper bound. Neighbours are counted within 0.4 Å of the sum of their covalent radii but not across four-membered rings, and their means are over the atoms other than hydrogen. The mean bond length averages each kind of bond's median, and leaves out bonds to hydrogen. The formation energy is from the elements' crystals and molecules, whose runs had their own cutoff and k-meshes, with no correction. The electrons' responses are plain r²SCAN's. The spectrum is of independent electrons on a finer mesh, with the empty bands raised by HSE06's shift. The index is at 633 nm, from ε∞ in a finite field, with that spectrum's dispersion. A defect's absorption can pull a cell's index below √ε∞.", "check_against_measurements": {"summary": "Against measurements on deposited films, at their measured densities, this method's mean error, and its root-mean-square error in a change, were: Young's modulus 15% high and 31% (9 cases, and 4 with no value); index 31% high and 76% (10 cases, and 7 with no value); dielectric constant κ 4% low and 23% (13 cases, and 1 with no value). Over amorphous materials of all sorts, they were 1% high and 2% for 50 bond lengths, and 1% high and 13% for 53 coordination numbers. The index did no better than predicting no change. No formation energy or thermal conductivity was compared.", "properties": {"Young's modulus": {"bar": "missed, with an error in a change of 31%, against a bar of 22% and 143% for predicting no change", "least_change_taken_as_resolved": "37%"}, "dielectric constant κ": {"bar": "missed, with an error in a change of 23%, against a bar of 15% and 40% for predicting no change", "least_change_taken_as_resolved": "27%"}, "mean bond length": {"bar": "missed, with an error in a change of 2.7% among films, against a bar of 2% and 22% for predicting no change", "least_change_taken_as_resolved": "4%"}, "mean coordination number": {"bar": "missed, with an error in a change of 13% (15% among films), against a bar of 10% and 69% for predicting no change", "least_change_taken_as_resolved": "17%"}}, "failed": {"refractive index": "an error in a change of 76%, against a bar of 3.5% and 18% for predicting no change"}}, "atoms_in_the_cell": {"N": 12, "O": 7, "Si": 81}, "density_g_per_cm3": 2.475, "youngs_modulus_gpa": 129.305, "mean_coordination": 3.7, "mean_bond_length_angstrom": 2.178, "formation_energy_ev_per_atom": -0.292, "pressure_gpa": 1.408, "bulk_modulus_gpa": 88.438, "shear_modulus_gpa": 51.462, "hse06_gap_between_levels_at_gamma_ev": 1.133, "failures": ["It gave no response to a field. Its ε∞ was very uneven or far too large, as a level in the gap can make it, and is left out."], "structure_from_the_learned_potential": {"cubic_cell_side_angstrom": 11.968, "positions_angstrom": {"N": [[2.248, 2.11, 3.306], [2.298, 4.361, 1.775], [9.842, 2.047, 3.49], [8.095, 6.346, 2.506], [7.494, 3.427, 2.433], [9.984, 4.206, 1.702], [0.057, 3.932, 3.631], [5.07, 3.727, 1.102], [2.97, 1.844, 0.669], [0.02, 2.218, 1.56], [7.55, 5.151, 0.217], [5.237, 2.016, 3.446]], "O": [[10.646, 5.951, 9.278], [2.031, 8.584, 7.585], [9.138, 6.722, 7.285], [11.633, 7.567, 7.502], [9.772, 8.506, 9.092], [0.226, 9.738, 6.124], [11.964, 9.949, 8.7]], "Si": [[2.823, 10.76, 11.862], [8.321, 3.793, 6.389], [11.728, 8.433, 11.489], [10.75, 9.663, 9.793], [4.946, 7.844, 11.34], [0.799, 11.596, 0.651], [11.556, 9.175, 4.71], [11.074, 4.897, 0.463], [9.543, 7.336, 2.381], [9.354, 11.526, 10.082], [2.955, 4.207, 10.557], [3.055, 11.739, 7.486], [2.358, 7.232, 2.514], [2.981, 2.207, 9.408], [3.25, 3.077, 6.183], [7.28, 3.915, 8.414], [10.982, 3.309, 10.671], [3.496, 6.549, 4.43], [11.724, 9.744, 1.427], [4.167, 10.183, 1.762], [8.166, 9.415, 5.582], [3.896, 11.769, 5.323], [5.094, 8.87, 7.112], [4.871, 3.275, 7.92], [1.634, 7.107, 10.989], [6.96, 6.02, 9.217], [5.835, 0.439, 10.349], [8.756, 7.153, 5.712], [9.635, 1.054, 8.294], [7.082, 8.823, 11.288], [3.385, 3.526, 0.743], [1.359, 5.693, 1.058], [6.507, 9.044, 3.98], [8.253, 1.444, 6.368], [11.594, 4.633, 8.821], [6.22, 4.074, 11.779], [10.272, 7.184, 8.313], [1.739, 1.705, 7.443], [6.244, 10.825, 2.478], [4.995, 0.931, 8.216], [5.781, 6.68, 7.346], [0.479, 8.97, 7.498], [10.015, 0.985, 4.896], [3.12, 10.257, 3.813], [1.637, 1.467, 1.786], [11.252, 1.398, 0.151], [10.145, 6.931, 0.132], [4.38, 8.655, 4.929], [4.503, 7.855, 1.6], [4.004, 5.451, 8.32], [9.535, 9.687, 2.257], [11.382, 1.662, 6.79], [7.259, 10.552, 9.675], [1.221, 9.162, 3.121], [7.326, 2.035, 11.145], [8.889, 2.801, 9.65], [10.937, 3.082, 2.638], [1.771, 3.81, 3.362], [3.214, 9.5, 8.288], [1.767, 5.623, 9.161], [6.888, 10.294, 7.318], [8.868, 0.703, 0.409], [6.997, 5.599, 5.603], [7.886, 10.508, 0.895], [10.692, 6.995, 4.416], [5.415, 5.358, 3.952], [2.167, 4.973, 5.38], [8.04, 6.585, 11.227], [4.989, 5.631, 10.488], [8.301, 1.878, 2.671], [6.228, 0.27, 6.156], [3.104, 8.912, 10.529], [6.5, 7.038, 2.821], [10.698, 3.909, 6.748], [3.683, 1.814, 4.258], [6.481, 0.792, 3.746], [9.786, 10.634, 4.37], [11.813, 4.996, 5.011], [8.331, 4.782, 1.743], [5.761, 3.466, 2.667], [3.576, 0.871, 11.262]]}}, "structure_relaxed_by_dft": {"cubic_cell_side_angstrom": 11.968, "positions_angstrom": {"N": [[2.307, 2.156, 3.307], [2.338, 4.356, 1.704], [9.868, 2.072, 3.425], [8.133, 6.362, 2.502], [7.518, 3.475, 2.403], [10.014, 4.209, 1.634], [0.096, 3.98, 3.563], [5.091, 3.743, 1.096], [3.022, 1.799, 0.695], [0.072, 2.255, 1.512], [7.591, 5.185, 0.195], [5.288, 2.086, 3.518]], "O": [[10.646, 5.932, 9.249], [2.057, 8.587, 7.686], [9.208, 6.679, 7.217], [11.658, 7.581, 7.504], [9.762, 8.493, 9.059], [0.342, 9.707, 6.1], [11.93, 9.978, 8.661]], "Si": [[2.844, 10.695, 0.022], [8.285, 3.777, 6.241], [11.749, 8.446, 11.458], [10.72, 9.676, 9.76], [5.047, 7.878, 11.366], [0.815, 11.571, 0.754], [11.628, 9.163, 4.703], [11.114, 4.854, 0.372], [9.598, 7.328, 2.365], [9.361, 11.583, 10.012], [2.749, 3.809, 10.388], [3.051, 11.801, 7.556], [2.434, 7.237, 2.464], [1.765, 1.857, 9.861], [3.216, 3.106, 6.271], [7.304, 3.95, 8.307], [10.926, 3.218, 10.562], [3.491, 6.546, 4.422], [11.734, 9.705, 1.438], [4.238, 10.223, 1.859], [8.201, 9.425, 5.633], [3.914, 11.832, 5.377], [5.088, 8.848, 7.184], [4.923, 3.337, 7.923], [1.641, 7.079, 10.974], [7.143, 6.073, 9.17], [5.741, 0.467, 10.408], [8.76, 7.156, 5.678], [9.496, 0.972, 8.114], [7.146, 8.889, 11.339], [3.43, 3.497, 0.66], [1.38, 5.688, 1.013], [6.529, 9.041, 4.042], [8.077, 1.411, 6.038], [11.546, 4.596, 8.752], [6.243, 4.113, 11.778], [10.288, 7.174, 8.284], [1.61, 1.678, 7.475], [6.31, 10.874, 2.594], [4.929, 1.067, 8.332], [5.748, 6.647, 7.428], [0.513, 8.977, 7.509], [10.033, 0.971, 4.791], [3.158, 10.25, 3.888], [1.679, 1.481, 1.801], [11.271, 1.395, 0.137], [10.2, 6.918, 0.119], [4.393, 8.627, 4.986], [4.593, 7.909, 1.621], [3.985, 5.4, 8.529], [9.551, 9.655, 2.268], [11.315, 1.636, 6.7], [7.228, 10.595, 9.721], [1.279, 9.156, 3.106], [7.28, 2.038, 11.144], [8.794, 2.691, 9.552], [10.977, 3.108, 2.587], [1.82, 3.849, 3.325], [3.227, 9.546, 8.364], [1.75, 5.54, 9.177], [6.91, 10.239, 7.397], [8.852, 0.738, 0.424], [6.96, 5.637, 5.617], [7.911, 10.561, 0.945], [10.725, 7.014, 4.395], [5.418, 5.397, 3.946], [2.17, 4.979, 5.391], [8.093, 6.631, 11.222], [5.205, 5.72, 10.455], [8.336, 1.915, 2.564], [6.079, 0.223, 6.444], [3.138, 8.884, 10.603], [6.547, 7.061, 2.838], [10.655, 3.892, 6.644], [3.71, 1.878, 4.318], [6.59, 0.918, 3.772], [9.828, 10.599, 4.374], [11.832, 5.011, 4.968], [8.37, 4.811, 1.711], [5.788, 3.526, 2.67], [3.447, 0.81, 11.237]]}}, "run_times": ["melt and quenches on learned NEPs in LAMMPS, and an anneal on PET-MAD-S 1.6, 6 runs (100 atoms): 3,253 to 10,333 s each on 4 vCPUs (AMD EPYC).", "r²SCAN+rVV10 relaxation in VASP, 6 runs (100 atoms): 411 to 1,949 s each on 16 vCPUs (AMD EPYC, Intel Xeon).", "r²SCAN response to a field in VASP, 4 runs (100 atoms): 2,043 to 3,547 s each on 16 vCPUs (AMD EPYC).", "r²SCAN+rVV10 force constants in VASP, 4 runs (100 atoms): 795 to 885 s each on 16 vCPUs (AMD EPYC, Intel Xeon).", "r²SCAN+rVV10 elastic constants in VASP, 6 runs (100 atoms): 764 to 2,529 s each on 16 vCPUs (AMD EPYC, Intel Xeon).", "HSE06 levels in VASP, 4 runs (100 atoms): 89 to 162 s each on 16 vCPUs (AMD EPYC, Intel Xeon).", "r²SCAN optical spectrum in VASP, 4 runs (100 atoms): 367 to 717 s each on 16 vCPUs (AMD EPYC, Intel Xeon)."]}